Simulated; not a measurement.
{"formula": "TaCo3", "space_group": "R-3m", "property": "phonon spectrum", "method": {"name": "harmonic phonons by finite displacements in r²SCAN", "program": "The DFT code for the forces and phonopy 4.13 for the interpolation, with our own scripts for the force constants and sums", "known_error": "In our tests on crystals that r²SCAN makes magnetic metals, the highest optical frequency at Γ, without any longitudinal shift, was typically 4% from the measured one and at worst 19% (12 crystals), but it gave a stable ferromagnet (hcp Co) a large imaginary mode in two programs."}, "notes": ["The force constants are from frozen waves at 4 distinct wavevectors, on a superlattice that is at least 10 Å across.", "The electrons are smeared by 0.15 eV, which weakens any anomaly that comes from the Fermi surface.", "The sums over the modes are given whether or not the crystal survives to each temperature, and leave out anharmonicity, thermal expansion, the electrons' part and the spins' part.", "The k-points can move a metal's low modes far: in our tests a denser mesh raised one by half in one metal, and made a large imaginary one real in another.", "The spectrum is that of this magnetic state, and weak moments that the real metal lacks could hide an instability.", "An instability that the Fermi surface causes between the calculated wavevectors could be missed, as could a weak one to a uniform strain.", "The Debye temperature is that of a Debye spectrum with the same mean frequency, and can lie far from the usual one, which rests on the sound waves.", "Wavevectors q are in the reciprocal axes of the conventional cell.", "The values leave out spin–orbit coupling.", "The remaining notes are on the crystal's structure and ground state.", "r²SCAN puts the magnetic metals Cr, Fe and Co too low in energy beside many of their compounds, so one that has been made can seem unstable, most of all where that element is among its competing phases.", "r²SCAN can give a metal moments that are too large, or that the real one lacks, and can choose the wrong order."], "caution": "Some of these results are doubtful; see the notes after them.", "values": {"has_imaginary_modes": false, "highest_frequency_cm-1": 292, "optical_frequencies_at_gamma_cm-1": [98, 98, 98, 98, 119, 122, 151, 151, 173, 173, 175, 185, 185, 190, 190, 196, 208, 209, 209, 225, 229, 229, 251, 260, 264, 267, 267, 270, 270, 281, 281, 289, 292], "frequencies_at_zone_boundary_cm-1": {"q = (0, 0, 3/2)": [53, 53, 72, 72, 94, 96, 98, 98, 126, 154, 154, 182, 182, 183, 183, 190, 190, 190, 190, 203, 210, 210, 211, 225, 231, 231, 250, 258, 258, 266, 266, 268, 280, 280, 280, 284], "q = (1/2, 0, 1/2)": [65, 87, 94, 100, 101, 114, 126, 136, 137, 139, 159, 173, 176, 183, 187, 191, 202, 204, 205, 207, 212, 214, 214, 217, 231, 234, 243, 248, 256, 258, 260, 269, 270, 271, 290, 292], "q = (0, 1/2, 1)": [69, 88, 89, 93, 95, 119, 124, 142, 142, 145, 170, 176, 181, 187, 188, 188, 192, 197, 205, 207, 210, 213, 216, 221, 225, 234, 239, 253, 254, 256, 267, 268, 270, 270, 280, 283]}, "dispersion_cm-1": {"(ζ, 0, 0)": {"ζ = 0": [0, 0, 0, 98, 98, 98, 98, 119, 122, 151, 151, 173, 173, 175, 185, 185, 190, 190, 196, 208, 209, 209, 225, 229, 229, 251, 260, 264, 267, 267, 270, 270, 281, 281, 289, 292], "ζ = 3/4*": [76, 77, 79, 82, 103, 105, 116, 117, 120, 149, 161, 171, 181, 186, 187, 189, 190, 193, 196, 200, 210, 217, 218, 223, 232, 238, 241, 251, 253, 263, 267, 274, 275, 276, 282, 285], "ζ = 3/2": [69, 88, 89, 93, 95, 119, 124, 142, 142, 145, 170, 176, 181, 187, 188, 188, 192, 197, 205, 207, 210, 213, 216, 221, 225, 234, 239, 253, 254, 256, 267, 268, 270, 270, 280, 283]}, "(ζ, ζ, 0)": {"ζ = 0": [0, 0, 0, 98, 98, 98, 98, 119, 122, 151, 151, 173, 173, 175, 185, 185, 190, 190, 196, 208, 209, 209, 225, 229, 229, 251, 260, 264, 267, 267, 270, 270, 281, 281, 289, 292], "ζ = 1/3*": [65, 76, 87, 111, 113, 122, 128, 130, 135, 150, 162, 177, 185, 187, 188, 189, 193, 203, 205, 206, 208, 213, 214, 225, 226, 234, 239, 246, 253, 254, 268, 269, 270, 273, 282, 285], "ζ = 1/2": [69, 88, 89, 93, 95, 119, 124, 142, 142, 145, 170, 176, 181, 187, 188, 188, 192, 197, 205, 207, 210, 213, 216, 221, 225, 234, 239, 253, 254, 256, 267, 268, 270, 270, 280, 283]}, "(0, 0, ζ)": {"ζ = 0": [0, 0, 0, 98, 98, 98, 98, 119, 122, 151, 151, 173, 173, 175, 185, 185, 190, 190, 196, 208, 209, 209, 225, 229, 229, 251, 260, 264, 267, 267, 270, 270, 281, 281, 289, 292], "ζ = 3/4*": [33, 33, 71, 86, 86, 100, 100, 107, 121, 153, 153, 173, 176, 176, 186, 186, 189, 189, 193, 208, 208, 210, 225, 234, 234, 239, 250, 256, 256, 268, 275, 275, 279, 279, 284, 288], "ζ = 3/2": [53, 53, 72, 72, 94, 96, 98, 98, 126, 154, 154, 182, 182, 183, 183, 190, 190, 190, 190, 203, 210, 210, 211, 225, 231, 231, 250, 258, 258, 266, 266, 268, 280, 280, 280, 284]}}, "density_of_states": {"bin_width_cm-1": 20, "percent_of_modes": [0, 1, 1, 3, 6, 7, 7, 4, 6, 17, 12, 10, 9, 13, 5]}, "mean_frequency_cm-1": 192, "mean_frequency_by_element_cm-1": {"Ta": 123, "Co": 215}, "debye_temperature_of_the_mean_frequency_K": 369, "widest_gap_cm-1": 0, "zero_point_energy_meV_per_atom": 35.7, "vibrational_free_energy_meV_per_atom": {"50 K": 35, "100 K": 33, "200 K": 17, "298 K": -9, "600 K": -130, "1000 K": -351}, "vibrational_entropy_J_per_K_mol_atoms": {"50 K": 2.1, "100 K": 8.4, "200 K": 20.8, "298 K": 29.7, "600 K": 46.4, "1000 K": 59.0}, "isochoric_heat_capacity_J_per_K_mol_atoms": {"50 K": 4.9, "100 K": 13.8, "200 K": 21.1, "298 K": 23.1, "600 K": 24.5, "1000 K": 24.8}, "isochoric_specific_heat_at_298_K_J_per_g_K": 0.258, "mean_on_site_force_constant_N_per_m": {"Ta": 187, "Co": 170}, "rms_displacement_along_one_axis_at_298_K_Å": null, "rms_displacement_along_one_axis_at_0_K_Å": null, "rms_displacement_by_axis_at_298_K_Å": null}, "structure": {"cell": {"a": 5.129, "c": 18.711}, "sites": [["Ta", "3a", 0, 0, 0], ["Ta", "6c", 0, 0, 0.218], ["Co", "9e", 0.5, 0, 0], ["Co", "18h", 0.1753, 0.8247, 0.1102]], "relaxed_in": "r²SCAN", "starting_structure": "a measured one from the Crystallography Open Database"}, "ground_state": {"method": "r²SCAN", "program": "dft", "energy_above_hull_meV_per_atom": 21, "magnetic_order": "ferromagnetic"}, "notes_on_the_results": {"notes": ["No mode is imaginary at the wavevectors that were calculated. Between them the interpolation dips to 4i cm⁻¹ in a few modes, which is probably its own error.", "The zone's boundary is listed only where a wave doubles the cell. The softest mode there has 60% of its kinetic energy on Ta and 40% on Co, and moves the atoms mostly perpendicular to c. Ta moves furthest.", "The spectrum has no gap wider than 6 cm⁻¹.", "The displacements are unsettled and may be far off, and the sums at 50 to 200 K are less sure than the rest, since they rest on the longest waves, which the interpolation makes too soft.", "The forces are those of its calculated ferromagnetic order at 0 K.", "The dispersion's lines are in the reciprocal axes of the conventional cell, and run from Γ up to the wave that doubles the primitive cell. A point with * is interpolated, which is least sure for the lowest branches, and can make a real mode imaginary. Here the interpolation may well make the lowest modes too soft."]}, "run_times": {"this_property": ["r²SCAN single point, 41 runs (spin-polarised): from 22 s (12 atoms, 784 k-points) to 5.8 min (24 atoms, 392 k-points) on 16 vCPUs (AMD EPYC), summing to 2.7 h.", "phonopy, phonon spectrum and thermal properties from given force constants (12 atoms): 2 s on 4 vCPUs (AMD EPYC).", "phonopy, phonon density of states from given force constants (12 atoms): 1 s on 4 vCPUs (AMD EPYC).", "phonopy, phonon dispersion from given force constants (12 atoms): 1 s on 4 vCPUs (AMD EPYC).", "Together these used 44 vCPU-hours."]}}